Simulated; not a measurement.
{"formula": "Pd6CuSn", "space_group": "P4/mmm", "property": "orbital make-up of the electronic states", "method": {"name": "r²SCAN, with Löwdin's projections of the states", "program": "our DFT code", "known_error": "In our tests on 61 crystals, our DFT code and VASP agreed within 0.05 eV on a centre and 1 point on a share nine times in ten, but another choice of orbitals often changes a share by 10 to 60% of itself, and typically moves a centre by 0.1 eV, or by 0.3 for an early metal's d and 0.7 for a metal's p."}, "notes": ["Our DFT code projects the states on free atoms' orbitals, made orthogonal by Löwdin's method, and our own script averages over energy, so counts and shares are approximate.", "A shell's centre is the mean energy of the middle 80% of its filled states, over all its element's atoms, and its marks are the means around their 10% and 90% points. Its count includes its share of the bonds, so a formally empty shell has one too.", "Energies are from the Fermi level, and states are counted down to −12 eV, or −17 for Sn 5s and Sn 5p. A shell may have gaps between its marks, so its centre is a mean and needn't be a level. Weight in a distant band can pull a mark far out, and the centre too.", "Densities of states are of both spins, and are converged to about 5%, except beside narrow peaks and in dips. Those at the Fermi level are averaged over about 0.1 eV, so beside a steep edge they take in its tail.", "The rest of the states lies in shells that aren't named, such as most elements' outer s, or in no orbital, as between the atoms. Most metals' empty p shells aren't projected on, so their neighbours' counts and shares take in part of that weight.", "These states are calculated without spin–orbit coupling, which would split Sn 5p."], "values": {"filled_shells": {"Pd 4d": {"electrons_per_atom": 9.4, "centre_eV": -2.64, "lower_mark_eV": -4.6, "upper_mark_eV": -0.7}, "Cu 3d": {"electrons_per_atom": 9.7, "centre_eV": -2.12, "lower_mark_eV": -3.6, "upper_mark_eV": -0.9}, "Sn 5s": {"electrons_per_atom": 1.3, "centre_eV": -8.07, "lower_mark_eV": -9.6, "upper_mark_eV": -1.6}, "Sn 5p": {"electrons_per_atom": 2.4, "centre_eV": -4.25, "lower_mark_eV": -5.9, "upper_mark_eV": -1.3}}, "states_at_the_fermi_level_per_eV_per_atom": 0.81, "mean_states_per_eV_per_atom_in_ranges_from_the_fermi_level": {"−1.5 to 0 eV": 1.52, "−0.3 to 0 eV": 1.16, "0 to 0.3 eV": 0.58, "0 to 1.5 eV": 0.32}, "shares_at_the_fermi_level_percent": {"Pd 4d": 74, "Cu 3d": 5, "Sn 5p": 4, "Sn 5s": 3, "the rest": 14}, "states_at_the_fermi_level_per_eV_per_atom_of_its_element": {"Pd 4d": 0.8, "Cu 3d": 0.33, "Sn 5s": 0.2, "Sn 5p": 0.24}}, "structure": {"cell": {"a": 4.004, "c": 7.533}, "sites": [["Pd", "1a", 0, 0, 0], ["Pd", "1b", 0, 0, 0.5], ["Pd", "4i", 0, 0.5, 0.2418], ["Cu", "1c", 0.5, 0.5, 0], ["Sn", "1d", 0.5, 0.5, 0.5]], "relaxed_in": "r²SCAN", "starting_structure": "a calculated one from the Alexandria database"}, "ground_state": {"method": "r²SCAN", "program": "our DFT code", "energy_above_hull_meV_per_atom": 42, "magnetic_order": "none"}, "notes_on_the_results": {"notes": ["Within 1.5 eV of the Fermi level the density of states, per eV and atom and averaged over about 0.1 eV, is highest (2.37) at the lower end of that range. Within 1.5 eV of the Fermi level it is lowest (0.19) at +1.45 eV."]}, "run_times": {"this_property": ["Our DFT code, r²SCAN single point with density of states (8 atoms, 405 k-points, 2,304-point k-mesh for the density of states): 30 s on 4 vCPUs (AMD EPYC)."]}}